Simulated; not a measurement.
{"formula": "Ca3TeO6", "space_group": "R-3", "property": "effective masses", "method": {"name": "r²SCAN without spin–orbit coupling or phonons, as the bare bands' conductivity masses, averaged over each edge's carriers at 300 K", "program": "The DFT code and BoltzTraP2 26.3.1", "known_error": "In our tests against HSE06 with spin–orbit coupling, r²SCAN's mean masses were 8% off for the electrons of 12 semiconductors and 13% off for the holes of nine, which were mostly too light."}, "notes": ["A carrier's mass is the harmonic mean over directions.", "The distance to the next band is the least at one k-point, among the states within 0.1 eV of the edge.", "Coordinates of k are in the reciprocal axes of the conventional cell.", "The remaining notes are on the crystal's structure and ground state.", "The gap in r²SCAN is typically 20 to 30% too narrow, by our tests."], "caution": "The crystal's structure or ground state is in some doubt; see the notes after the results.", "structure": {"cell": {"a": 5.771, "c": 13.804}, "sites": [["Ca", "3a", 0, 0, 0], ["Ca", "6c", 0, 0, 0.2691], ["Te", "3b", 0, 0, 0.5], ["O", "18f", 0.0421, 0.2887, 0.5821]], "relaxed_in": "r²SCAN", "starting_structure": "a calculated one from the Alexandria database"}, "values": {"electron_mass_mₑ": 0.57, "electron_masses_by_direction_mₑ": {"in the ab plane": 0.61, "along c": 0.5}, "electron_density_of_states_mass_mₑ": 0.55, "effective_density_of_conduction_states_at_300_K_per_cm3": 1e+19, "conduction_bottom_at": "Γ", "distance_to_the_next_conduction_band_eV": 1.72, "hole_mass_mₑ": 2.9, "hole_masses_by_direction_mₑ": {"in the ab plane": 2.6, "along c": 4.0}, "hole_density_of_states_mass_mₑ": 6.0, "effective_density_of_valence_states_at_300_K_per_cm3": 3.6e+20, "valence_top_at": "zone-boundary point k = (0.5, 0, 0.5)", "distance_to_the_next_valence_band_eV": 0.12}, "ground_state": {"method": "r²SCAN", "program": "dft", "energy_above_hull_meV_per_atom": 30, "magnetic_order": "none"}, "notes_on_the_results": {"notes": ["The remaining notes are on the crystal's structure and ground state.", "The crystal lies 30 meV per atom above another structure of this formula, one built by analogy with a form of Mg₃TeO₆, in space group R-3 too but with its atoms arranged differently.", "Another structure of this formula, one from the Materials Project in space group P2_1/c, lies 28 meV per atom below the crystal."]}, "run_times": {"this_property": ["r²SCAN single point with band energies (10 atoms, 4×4×4 k-mesh, bands at 74 k-points): 10 s on 4 vCPUs (AMD EPYC).", "r²SCAN single point with band energies, 4 runs (10 atoms, 4×4×4 k-mesh): from 6 s (bands at 298 k-points) to 9 s (bands at 320 k-points) on 16 vCPUs (AMD EPYC), summing to 30 s.", "BoltzTraP2, band interpolation and Boltzmann transport (10 atoms, 4 bands, 567 irreducible k-points): 9 s on 4 vCPUs (Intel Xeon).", "Together these used 9.3 vCPU-minutes."]}}